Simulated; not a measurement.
{"formula": "Mn6BP", "space_group": "C2", "property": "relaxed structure and formation energy", "method": {"name": "r²SCAN", "program": "dft", "known_error": "On magnetic metals in our tests, it missed measured formation enthalpies by 0.08 eV per atom and volumes by 2% on average. Its competing phases and elements may have used any of our builds. Put on one zero, their energies agreed within 0.13 meV per atom in nine of ten, but about one magnetic run in fifty ended in another state."}, "notes": ["A learned potential took the relaxation's first steps, and DFT finished it. No distortion of lower symmetry was looked for, except any that an order of spins or orbitals brings, so the crystal may be unstable against one.", "The hull is built from a list of measured and predicted phases of these elements, in the same method. Most of those were relaxed by a learned potential and then loosely by DFT, which in a few left the potential's cell as it was.", "In our tests the cohesive energies of 22 transition metals missed by 0.4 eV per atom on average, and a compound carries its elements' errors in proportion.", "The states at the Fermi level are averaged over about 0.1 eV.", "A label such as Mn1 counts that element's sites, in the structure's order.", "r²SCAN can give a metal moments that are too large, or that the real one lacks, and can choose the wrong order.", "r²SCAN's large moments on Mn made several metals' volumes over 5% too large in our tests."], "values": {"formation_energy_eV_per_atom": -0.256, "energy_above_hull_meV_per_atom": 69, "cohesive_energy_eV_per_atom": 3.87, "band_gap_eV": 0.0, "states_at_fermi_level_per_eV_per_atom": 0.54, "unenhanced_sommerfeld_coefficient_mJ_per_K2_per_mol_of_atoms": 1.28, "density_g_per_cm3": 6.65, "volume_Å3_per_atom": 11.6, "magnetic_order": "antiferromagnetic", "kind_of_order_is_decided_in_this_method": true, "net_moment_μB_per_formula_unit": 0.0, "dimensions_of_bonding": 3, "is_polar": true, "nearest_neighbours_Å": {"Mn–B": 2.19, "Mn–P": 2.26}, "neighbours": {"Mn1": "2 B at 2.24 and 2.35 Å, 2 P at 2.34 and 2.35 Å and 10 Mn at 2.50 to 2.93 Å", "Mn2 and Mn3": "1 B at 2.24 to 2.32 Å, 1 P at 2.43 to 2.46 Å and 12 Mn at 2.51 to 3.07 Å", "Mn4": "2 B at 2.20 and 2.28 Å, 2 P at 2.33 and 2.34 Å and 10 Mn at 2.49 to 3.07 Å", "Mn5": "2 P at 2.26 and 2.41 Å, 1 B at 2.31 Å and 10 Mn at 2.50 to 2.83 Å", "Mn6": "2 B at 2.19 and 2.50 Å, 1 P at 2.39 Å and 10 Mn at 2.57 to 2.96 Å", "B": "9 Mn at 2.19 to 2.50 Å", "P": "9 Mn at 2.26 to 2.46 Å"}, "lowest_mixture_of_other_formulas": [{"formula": "Mn2P", "space_group": "Pnma", "share_of_atoms": 0.375, "formation_energy_eV_per_atom": -0.553, "structure_is_by_analogy": true}, {"formula": "Mn", "share_of_atoms": 0.375}, {"formula": "MnB", "space_group": "Pnma", "share_of_atoms": 0.25, "formation_energy_eV_per_atom": -0.468, "structure_is_from": "the Materials Project"}], "energy_above_that_mixture_meV_per_atom": 69}, "structure": {"cell": {"a": 12.853, "b": 4.452, "c": 8.982, "beta": 133.79}, "sites": [["Mn", "4c", 0.0326, 0, 0.3899], ["Mn", "4c", 0.0749, 0.239, 0.9557], ["Mn", "4c", 0.104, 0.7586, 0.1921], ["Mn", "4c", 0.1316, 0.4891, 0.657], ["Mn", "4c", 0.163, 0.7383, 0.9453], ["Mn", "4c", 0.2126, 0.2596, 0.3886], ["B", "4c", 0.047, 0.5127, 0.3452], ["P", "4c", 0.2039, 0.99, 0.7524]], "relaxed_in": "r²SCAN", "before_relaxation": {"source": "a calculated one from the Materials Project", "space_group": "C2", "cell": {"a": 12.225, "b": 4.296, "c": 8.627, "beta": 133.81}, "sites": [["Mn", "4c", 0.0318, 0, 0.3829], ["Mn", "4c", 0.0726, 0.2255, 0.9612], ["Mn", "4c", 0.1037, 0.7611, 0.19], ["Mn", "4c", 0.1376, 0.4813, 0.6644], ["Mn", "4c", 0.1635, 0.7451, 0.943], ["Mn", "4c", 0.2191, 0.2376, 0.3975], ["B", "4c", 0.0441, 0.5004, 0.3365], ["P", "4c", 0.2077, 0.9867, 0.7497]]}}, "notes_on_the_results": {"notes": ["The formation energy is relative to antiferromagnetic δ-Mn (lower in r²SCAN than its usual form), α-rhombohedral B and black P (measured enthalpies usually start from red P or else from white P, which lies higher).", "The Mn₂P in the mixture lies 18 meV per atom below a measured form, which is in space group P-62m (COD 1539073).", "Another structure of this formula, one from the Materials Project in space group C2 too, with much the same sites, lies 10 meV per atom above the crystal."]}, "run_times": {"relaxation_and_ground_state": ["The learned potential PET-OMat, first guess at the structure, which DFT may not use (16 atoms): 11 s on 4 vCPUs (AMD EPYC).", "r²SCAN single point, with its SCF unconverged, 2 runs (16 atoms, spin-polarised): 4.7 min (72 k-points) and 9.6 min (270 k-points, light settings) on 4 vCPUs.", "r²SCAN single point, 2 runs (16 atoms, spin-polarised): 2.9 min (72 k-points) and 3.6 min (270 k-points, light settings) on 16 vCPUs.", "r²SCAN relaxation, 9 runs (spin-polarised): from 74 s (16 atoms, 270 k-points, 11 steps) to 4.6 min (32 atoms, 112 k-points, 9 steps) on 16 vCPUs, summing to 18 min.", "r²SCAN relaxation (16 atoms, 192 k-points, spin-polarised, 7 steps): 99 s on 4 vCPUs (AMD EPYC 9R45).", "r²SCAN relaxation (16 atoms, 192 k-points, spin-polarised, 2 steps): 7.3 min on 4 vCPUs (Intel Xeon 6975P-C).", "r²SCAN single point, 32 runs (spin-polarised): from 14 s to 2.5 min (both of those: 16 atoms, 270 k-points, light settings) on 16 vCPUs, summing to 24 min.", "r²SCAN single point, 31 runs (spin-polarised, light settings): from 42 s (16 atoms, 288 k-points) to 3.4 min (32 atoms, 144 k-points) on 4 vCPUs, summing to 50 min.", "r²SCAN single point, 10 runs (spin-polarised): from 4 s (32 atoms, 135 k-points, light settings) to 5 s (32 atoms, 270 k-points) on one H100 GPU, summing to 40 s.", "r²SCAN single point with band energies (32 atoms, 270 k-points, bands at 192 k-points, spin-polarised): 4.8 min on 16 vCPUs (Intel Xeon).", "Together these used 19 vCPU-hours and 40 s of an H100."]}}